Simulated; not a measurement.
{"formula": "Y3PtAu2In3", "space_group": "P-62m", "property": "Bader charges", "method": {"name": "r²SCAN, with Bader's analysis of the density", "program": "our DFT code", "known_error": "In our tests on over 100 crystals, our DFT code's and VASP's mean charges of an element differed by 0.01 e in the median, and by about 0.3 e at most, in perchlorates, where our DFT code's match a calculation with all the electrons."}, "notes": ["A Bader charge is not an oxidation state: in a salt it's usually smaller, and in an alloy it also counts how the atoms share the space.", "Our own script averages the atoms' charges, and gives any maximum of the density on a bond between two like atoms of a non-metal or metalloid to those atoms.", "Electrons between the atoms, as in an electride, count as an atom's unless the density has a maximum there.", "The values leave out spin–orbit coupling."], "structure": {"cell": {"a": 7.673, "c": 3.957}, "sites": [["Y", "3f", 0.4019, 0, 0], ["Pt", "1a", 0, 0, 0], ["Au", "2d", "1/3", "2/3", 0.5], ["In", "3g", 0.7449, 0, 0.5]], "relaxed_in": "r²SCAN", "starting_structure": "a calculated one from the Open Quantum Materials Database"}, "values": {"mean_charges_e": {"Y": 1.74, "Pt": -1.66, "Au": -1.82, "In": 0.02}, "mean_basin_volumes_Å3": {"Y": 15.9, "Pt": 26.0, "Au": 30.3, "In": 22.5}}, "ground_state": {"method": "r²SCAN", "program": "our DFT code", "energy_above_hull_meV_per_atom": 0, "magnetic_order": "none"}, "run_times": {"this_property": ["Our DFT code, r²SCAN single point with Bader charges (9 atoms, 637 k-points): 37 s on 4 vCPUs (AMD EPYC)."]}}